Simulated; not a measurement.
{"material": "Hf0.5Zr0.5O2 with Sc on 3.12% of the cation sites and H on 1.56% of the anion sites, stress-free", "series": ["Hf0.5Zr0.5O2 with 1 Sc on cation sites and 1 X on anion sites, in a cell of 32 formula units, stress-free: the element X changes", "Hf0.5Zr0.5O2 with 1 X on cation sites and 1 H on anion sites, in a cell of 32 formula units, stress-free: the element X changes", "Fluorite oxides with 1 Sc on cation sites and 1 H on anion sites, in a cell of 32 formula units, stress-free: the host changes", "Hf0.5Zr0.5O2 with n Sc on cation sites and n H on anion sites, in a cell of 32 formula units, stress-free: the number n changes"], "method": "Plane-wave PAW DFT in our DFT code, with static nuclei, in a neutral periodic cell of 32 formula units, Zr16Hf15ScO63H. Structures were searched with the learned potential PET-MAD, which also proposed the steps, and relaxed on r²SCAN+rVV10's forces at the k-point (¼, ¼, ¼). Values in r²SCAN, PBEsol and LDA are each relaxed again in that functional, on its own lattice, and HSE06's are single points on the r²SCAN+rVV10 structures. Energies, gaps and charges are taken on four k-points that include Γ, after a search for lower electronic states, which also tries spin in the main method, and in the others if the gap is narrow. A gap is between the last filled and the first empty level there, a defect's included. The smooth cutoff is centred at 570 eV, or 510 eV in HSE06. The cell's edges are free and its angles held, but for the monoclinic phase's own. The polar phase's long axis is a, its polar and spacer layers alternate along b, and its polar axis is c. Space groups are those of the pure oxides. Each phase was tested for a plateau by relaxing its atoms further, towards 0.001 eV/Å, and then its cell if they moved, and any fall of over 0.5 meV per formula unit was kept. The cations are in one fixed quasi-random arrangement. Coordinations are Hoppe's effective ones, with their weighted bond lengths. PET-MAD tried each compensating vacancy or guest anion on each site in turn, separately in each stress-free phase. The search for the tetragonal phase leans against forms in which Hf and Zr lose their eighth bond, and of two searches for a sevenfold phase, one that keeps it whole is preferred to one that half collapses. Two cells' levels are lined up by the mean electrostatic potential at their O atoms. There is no vibrational, surface or interface energy.", "known_errors": ["The checks against measurements give mean differences, for r²SCAN+rVV10 unless another method is named. Our marks were set beforehand. A value's is in brackets, and changes between compositions or stresses have to be within 50% of their size, with 80% going the right way.", "The polar phase's lattice constants, against measured ones of HfO2 with Ce, Y or Zr and of ZrO2: 0.6% off on 16 values (mark 1%). This met our marks.", "The HSE06 gap, against a film of Hf0.5Zr0.5O2: 6% too high on 1 value (mark 10%). This met our marks.", "The tetragonal phase's energy over the monoclinic's at 0 K, against the heats of that change in hot HfO2 and ZrO2: 28% too high on 2 values (mark 30%); the change is 98% off. This missed our marks.", "Whether the dopants with which one lab found a high remanent polarisation (Y, La, Sr, Ba, Nd, Sm and Er) favour polar over monoclinic HfO2, at 6.25%, more than those with a low one (Al, Ga, In, Mg, Co and Ni): 42 of 42 pairs go the right way. This met our marks. The order within either group wasn't tested.", "Which way HfO2's phases move with more Y, Sr, Ba, Mg or Ce, against experiment: 5 of 6 go the right way. This met our marks. The wrong one is Mg's.", "Other dopants weren't checked, nor the effects of vacancies or strain.", "VASP's r²SCAN+rVV10 differs by 6% on 23 energies (of 36 meV per formula unit on average).", "In undoped crystals, on 33 energies (of 47 meV per formula unit on average), the differences from the RPA are 6% for r²SCAN+rVV10, 33% for r²SCAN, 13% for PBEsol, 35% for LDA and 50% for HSE06.", "A doped cell's stress-free phases are searched twice, the second time harder. So a lower form may remain.", "Another quasi-random arrangement of the dopants changed 84 energies between phases by 24% on average, and 28 meV per formula unit at most."], "doubts": ["Some of these results are doubtful; see the notes after them."], "energy_over_the_polar_phase_meV_per_formula_unit": {"monoclinic (P2₁/c)": {"r²SCAN+rVV10": -40.7, "r²SCAN": -57.5, "PBEsol": -57.9, "LDA": -45.8, "HSE06": -67.9, "methods_agree_on_the_sign": "yes"}, "antipolar orthorhombic (Pbca)": {"r²SCAN+rVV10": -13.2, "r²SCAN": -9.6, "PBEsol": -10.5, "LDA": -12.2, "HSE06": -7.2, "methods_agree_on_the_sign": "yes"}, "tetragonal (P4₂/nmc)": {"r²SCAN+rVV10": 51.1, "r²SCAN": 54.0, "PBEsol": 48.0, "LDA": 36.1, "HSE06": 52.2, "methods_agree_on_the_sign": "yes"}, "non-polar orthorhombic (Pbcn)": {"r²SCAN+rVV10": 95.4, "r²SCAN": 54.5, "PBEsol": 92.8, "HSE06": 28.3, "methods_agree_on_the_sign": "yes among these, but there is no value in LDA"}}, "lowest_of_these": {"r²SCAN+rVV10": "monoclinic", "r²SCAN": "monoclinic", "PBEsol": "monoclinic", "LDA": "monoclinic", "HSE06": "monoclinic"}, "changes": {"from": "Hf0.5Zr0.5O2, stress-free", "the monoclinic (P2₁/c) phase's energy over the polar phase's, in meV per formula unit": {"r²SCAN+rVV10": -1.8, "r²SCAN": -1.8, "PBEsol": -1.5, "LDA": -1.6, "HSE06": -2.3, "methods_agree_on_the_sign": "too close to tell"}, "the antipolar orthorhombic (Pbca) phase's energy over the polar phase's, in meV per formula unit": {"r²SCAN+rVV10": 3.6, "r²SCAN": 3.4, "PBEsol": 3.5, "LDA": 3.7, "HSE06": 3.3, "methods_agree_on_the_sign": "yes"}, "the tetragonal (P4₂/nmc) phase's energy over the polar phase's, in meV per formula unit": {"r²SCAN+rVV10": -2.8, "r²SCAN": -2.4, "PBEsol": -2.5, "LDA": -3.1, "HSE06": -2.0, "methods_agree_on_the_sign": "too close to tell"}, "the non-polar orthorhombic (Pbcn) phase's energy over the polar phase's, in meV per formula unit": {"r²SCAN+rVV10": 7.1, "r²SCAN": 8.0, "PBEsol": 7.3, "HSE06": 8.8, "methods_agree_on_the_sign": "yes among these, but there is no value in LDA"}, "the polar phase's gap, in eV": {"r²SCAN+rVV10": -0.04, "r²SCAN": -0.04, "PBEsol": -0.04, "LDA": -0.05, "HSE06": -0.07, "methods_agree_on_the_sign": "yes"}, "the polar phase's last filled and first empty levels, in eV": {"HSE06": [0.02, -0.04]}}, "phases": {"polar orthorhombic (Pca2₁)": {"search": "PET-MAD relaxed 91 starts, of which 91 kept this phase, and r²SCAN+rVV10 refined 11.", "r²SCAN+rVV10": {"a_b_c_A": [5.245, 5.039, 5.065], "volume_per_cation_site_A3": 33.47, "by_element": {"Sc": {"coordination": 6.9, "bond_A": 2.15, "bader_charge_e": 2.11}, "Hf": {"coordination": 6.8, "bond_A": 2.131, "bader_charge_e": 2.73}, "Zr": {"coordination": 6.8, "bond_A": 2.144, "bader_charge_e": 2.69}, "O": {"coordination": 3.4, "bond_A": 2.136, "bader_charge_e": -1.36}, "H": {"coordination": 3.0, "bond_A": 2.182, "bader_charge_e": -0.65}}, "mean_anion_shifts_from_fluorite_A": {"tetragonal_along_a": 0.352, "polar_along_c": 0.284, "antipolar_along_c": 0.281}, "rms_shift_from_the_pure_phase_A": 0.04}, "r²SCAN": {"a_b_c_A": [5.261, 5.049, 5.08]}, "PBEsol": {"a_b_c_A": [5.237, 5.033, 5.058]}, "LDA": {"a_b_c_A": [5.192, 4.996, 5.016]}, "gap_eV": {"r²SCAN+rVV10": 4.54, "r²SCAN": 4.54, "PBEsol": 3.99, "LDA": 4.0, "HSE06": 5.65}, "lowest_sites_found": [{"what": "H", "bonded_sites": ["Hf", "Sc", "Zr"], "nearest_dopant_A": 2.0}]}, "monoclinic (P2₁/c)": {"search": "PET-MAD relaxed 91 starts, of which 91 kept this phase, and r²SCAN+rVV10 refined 8.", "r²SCAN+rVV10": {"a_b_c_A": [5.279, 5.112, 5.201], "angles_deg": [90.0, 90.0, 99.3], "volume_per_cation_site_A3": 34.63, "by_element": {"Sc": {"coordination": 6.8, "bond_A": 2.148, "bader_charge_e": 2.11}, "Hf": {"coordination": 6.7, "bond_A": 2.126, "bader_charge_e": 2.72}, "Zr": {"coordination": 6.7, "bond_A": 2.139, "bader_charge_e": 2.68}, "O": {"coordination": 3.5, "bond_A": 2.134, "bader_charge_e": -1.35}, "H": {"coordination": 2.9, "bond_A": 2.137, "bader_charge_e": -0.63}}}, "r²SCAN": {"a_b_c_A": [5.313, 5.137, 5.196], "angles_deg": [90.0, 90.0, 99.5]}, "PBEsol": {"a_b_c_A": [5.283, 5.114, 5.188], "angles_deg": [90.0, 90.0, 99.7]}, "LDA": {"a_b_c_A": [5.229, 5.07, 5.155], "angles_deg": [90.0, 90.0, 99.6]}, "gap_eV": {"r²SCAN+rVV10": 4.32, "r²SCAN": 4.32, "PBEsol": 3.75, "LDA": 3.75, "HSE06": 5.42}, "last_filled_and_first_empty_levels'_shifts_from_the_polar_phase_eV": {"HSE06": [-0.01, -0.24]}, "lowest_sites_found": [{"what": "H", "bonded_sites": ["Hf", "Sc", "Zr"], "nearest_dopant_A": 2.0}]}, "antipolar orthorhombic (Pbca)": {"search": "PET-MAD relaxed 91 starts, of which 91 kept this phase, and r²SCAN+rVV10 refined 9.", "r²SCAN+rVV10": {"a_b_c_A": [5.236, 5.011, 5.068], "volume_per_cation_site_A3": 33.24, "by_element": {"Sc": {"coordination": 6.7, "bond_A": 2.15, "bader_charge_e": 2.11}, "Hf": {"coordination": 6.9, "bond_A": 2.135, "bader_charge_e": 2.73}, "Zr": {"coordination": 6.8, "bond_A": 2.145, "bader_charge_e": 2.69}, "O": {"coordination": 3.5, "bond_A": 2.138, "bader_charge_e": -1.35}, "H": {"coordination": 2.9, "bond_A": 2.18, "bader_charge_e": -0.65}}}, "r²SCAN": {"a_b_c_A": [5.246, 5.025, 5.082]}, "PBEsol": {"a_b_c_A": [5.229, 5.005, 5.06]}, "LDA": {"a_b_c_A": [5.189, 4.966, 5.018]}, "gap_eV": {"r²SCAN+rVV10": 4.48, "r²SCAN": 4.47, "PBEsol": 3.92, "LDA": 3.91, "HSE06": 5.56}, "last_filled_and_first_empty_levels'_shifts_from_the_polar_phase_eV": {"HSE06": [-0.08, -0.17]}, "lowest_sites_found": [{"what": "H", "bonded_sites": ["Sc", "Zr", "Zr"], "nearest_dopant_A": 2.1}]}, "tetragonal (P4₂/nmc)": {"search": "PET-MAD relaxed 91 starts, of which 91 kept this phase, and r²SCAN+rVV10 refined 18.", "r²SCAN+rVV10": {"a_b_c_A": [5.182, 5.062, 5.062], "volume_per_cation_site_A3": 33.2, "by_element": {"Sc": {"coordination": 6.7, "bond_A": 2.149, "bader_charge_e": 2.11}, "Hf": {"coordination": 6.6, "bond_A": 2.139, "bader_charge_e": 2.74}, "Zr": {"coordination": 6.7, "bond_A": 2.154, "bader_charge_e": 2.69}, "O": {"coordination": 3.3, "bond_A": 2.147, "bader_charge_e": -1.36}, "H": {"coordination": 2.6, "bond_A": 2.12, "bader_charge_e": -0.64}}, "rms_shift_from_the_pure_phase_A": 0.05, "share_of_Hf_and_Zr_with_eight_bonds_of_those_that_vacancies_allow": 1}, "r²SCAN": {"a_b_c_A": [5.208, 5.073, 5.074]}, "PBEsol": {"a_b_c_A": [5.165, 5.055, 5.055]}, "LDA": {"a_b_c_A": [5.099, 5.015, 5.015]}, "gap_eV": {"r²SCAN+rVV10": 4.59, "r²SCAN": 4.62, "PBEsol": 3.96, "LDA": 3.84, "HSE06": 5.61}, "last_filled_and_first_empty_levels'_shifts_from_the_polar_phase_eV": {"HSE06": [0.12, 0.08]}, "lowest_sites_found": [{"what": "H", "bonded_sites": ["Hf", "Hf", "Sc", "Zr"], "nearest_dopant_A": 2.1}]}, "non-polar orthorhombic (Pbcn)": {"search": "PET-MAD relaxed 91 starts, of which 91 kept this phase, and r²SCAN+rVV10 refined 11.", "r²SCAN+rVV10": {"a_b_c_A": [5.68, 4.956, 5.201], "volume_per_cation_site_A3": 36.61, "by_element": {"Sc": {"coordination": 5.9, "bond_A": 2.1, "bader_charge_e": 2.12}, "Hf": {"coordination": 5.8, "bond_A": 2.08, "bader_charge_e": 2.73}, "Zr": {"coordination": 5.8, "bond_A": 2.094, "bader_charge_e": 2.7}, "O": {"coordination": 2.9, "bond_A": 2.086, "bader_charge_e": -1.36}, "H": {"coordination": 3.0, "bond_A": 2.187, "bader_charge_e": -0.67}}}, "r²SCAN": {"a_b_c_A": [5.725, 4.949, 5.226]}, "PBEsol": {"a_b_c_A": [5.685, 4.949, 5.196]}, "gap_eV": {"r²SCAN+rVV10": 4.96, "r²SCAN": 4.93, "PBEsol": 4.38, "HSE06": 6.04}, "last_filled_and_first_empty_levels'_shifts_from_the_polar_phase_eV": {"HSE06": [-0.29, 0.1]}, "lowest_sites_found": [{"what": "H", "bonded_sites": ["Hf", "Sc", "Zr"], "nearest_dopant_A": 2.0}]}}, "r²SCAN+rVV10_structure_of_the_polar_phase": {"cell_A": [[10.491, 0.0, 0.0], [0.0, 10.078, 0.0], [0.0, 0.0, 10.13]], "fractional_positions": {"Sc": "0.0204 0.0169 0.0045", "Hf": "0.0161 0.0096 0.4990; 0.9840 0.2391 0.7500; 0.0165 0.5074 0.4994; 0.9851 0.7425 0.2509; 0.2663 0.2409 0.4999; 0.2665 0.7416 0.4998; 0.4835 0.2416 0.2503; 0.4842 0.2406 0.7496; 0.5146 0.5075 0.0007; 0.5161 0.5084 0.5006; 0.4835 0.7410 0.2505; 0.7355 0.0102 0.7498; 0.7673 0.2393 0.9989; 0.7661 0.2411 0.5002; 0.7606 0.7395 0.0037", "Zr": "0.9842 0.2408 0.2490; 0.0144 0.5089 0.0006; 0.9858 0.7392 0.7445; 0.2328 0.0080 0.2494; 0.2318 0.0090 0.7508; 0.2653 0.2413 0.9985; 0.2349 0.5087 0.2499; 0.2343 0.5071 0.7500; 0.2639 0.7434 0.9997; 0.5163 0.0092 0.9998; 0.5158 0.0095 0.4992; 0.4840 0.7417 0.7497; 0.7359 0.0100 0.2478; 0.7345 0.5070 0.2512; 0.7342 0.5069 0.7517; 0.7653 0.7420 0.5002", "O": "0.1331 0.1455 0.1254; 0.1170 0.1452 0.3761; 0.1320 0.1452 0.6240; 0.1190 0.1500 0.8740; 0.0653 0.4116 0.1815; 0.1830 0.4101 0.4326; 0.0647 0.4102 0.6811; 0.1844 0.4135 0.9334; 0.1330 0.6459 0.1264; 0.1167 0.6454 0.3763; 0.1334 0.6448 0.6243; 0.1128 0.6460 0.8758; 0.0670 0.9092 0.1825; 0.1838 0.9108 0.4334; 0.0633 0.9115 0.6797; 0.1774 0.9083 0.9279; 0.3842 0.1060 0.1250; 0.3668 0.1071 0.3748; 0.3833 0.1070 0.6247; 0.3680 0.1052 0.8745; 0.3163 0.3392 0.1818; 0.4330 0.3407 0.4308; 0.3157 0.3384 0.6809; 0.4341 0.3404 0.9286; 0.3846 0.6057 0.1256; 0.3671 0.6063 0.3758; 0.3832 0.6052 0.6243; 0.3652 0.6061 0.8759; 0.3178 0.8395 0.1814; 0.4337 0.8397 0.4302; 0.3151 0.8395 0.6797; 0.4335 0.8411 0.9306; 0.6329 0.1467 0.1248; 0.6173 0.1467 0.3749; 0.6336 0.1458 0.6255; 0.6180 0.1449 0.8745; 0.5646 0.4109 0.1815; 0.6829 0.4104 0.4326; 0.5650 0.4103 0.6812; 0.6838 0.4109 0.9333; 0.6327 0.6449 0.1262; 0.6154 0.6449 0.3762; 0.6337 0.6433 0.6265; 0.6141 0.6441 0.8781; 0.5678 0.9090 0.1805; 0.6846 0.9113 0.4309; 0.5671 0.9114 0.6819; 0.6896 0.9101 0.9308; 0.8819 0.1080 0.1245; 0.8673 0.1058 0.3758; 0.8828 0.1047 0.6240; 0.8672 0.1058 0.8733; 0.8162 0.3411 0.1780; 0.9317 0.3408 0.4308; 0.8153 0.3382 0.6806; 0.9319 0.3422 0.9273; 0.8832 0.6085 0.1251; 0.8674 0.6061 0.3756; 0.8843 0.6037 0.6248; 0.8644 0.6163 0.8761; 0.8185 0.8406 0.1768; 0.9338 0.8406 0.4306; 0.8169 0.8395 0.6842", "H": "0.9316 0.8397 0.9294"}}, "notes_on_the_results": {"doubts": ["In LDA, the Pbcn phase relaxed to a structure nearer to the tetragonal phase. It ended 0.05 Å rms from the pure tetragonal phase, with 0 atoms over 0.7 Å from its sites, and 4% of the way to the polar phase."]}, "run_times": ["one phase's search with PET-MAD, and its r²SCAN+rVV10 relaxations in our DFT code, 10 runs (96 atoms): 331 to 1,720 s each on 8 vCPUs (AMD EPYC, AMD EPYC 9755, Intel Xeon).", "tighter r²SCAN+rVV10 relaxations of the phases in our DFT code, 5 runs (96 atoms): 57 to 89 s each on 8 vCPUs (AMD EPYC 9755).", "r²SCAN+rVV10 single points in our DFT code, with a search for lower electronic states and Bader charges (96 atoms): 2,266 s on 8 vCPUs (AMD EPYC 9755).", "the phases, bands and saddle relaxed again in r²SCAN, in our DFT code, with steps from PET-MAD (96 atoms): 1,845 s on 8 vCPUs (AMD EPYC 9755).", "tighter r²SCAN relaxations of the phases in our DFT code (96 atoms): 279 s on 8 vCPUs (AMD EPYC 9755).", "r²SCAN single points in our DFT code, with a search for lower electronic states (96 atoms): 1,134 s on 8 vCPUs (AMD EPYC 9755).", "the phases, bands and saddle relaxed again in PBEsol, in our DFT code, with steps from PET-MAD (96 atoms): 1,379 s on 8 vCPUs (AMD EPYC 9755).", "tighter PBEsol relaxations of the phases in our DFT code (96 atoms): 236 s on 8 vCPUs (AMD EPYC 9755).", "PBEsol single points in our DFT code, with a search for lower electronic states (96 atoms): 209 s on 8 vCPUs (AMD EPYC 9755).", "the phases, bands and saddle relaxed again in LDA, in our DFT code, with steps from PET-MAD (96 atoms): 1,506 s on 8 vCPUs (AMD EPYC 9755).", "tighter LDA relaxations of the phases in our DFT code (96 atoms): 131 s on 8 vCPUs (AMD EPYC 9755).", "LDA single points in our DFT code, with a search for lower electronic states (96 atoms): 171 s on 8 vCPUs (AMD EPYC 9755).", "HSE06 single points in our DFT code, with a search for lower electronic states, 2 runs (96 atoms): 73 to 87 s each on one H100.", "r²SCAN+rVV10 single points in our DFT code, with a search for lower electronic states (96 atoms): 182 s on 8 vCPUs (AMD EPYC 9755)."]}